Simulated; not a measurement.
{"formula": "RbTiO(PO4)", "space_group": "Pna2_1", "property": "point defect", "of": {"defect": "Gd on Rb's site", "site": ["Rb", "4a", 0.1165, 0.7828, 0.2487]}, "method": {"name": "HSE06 supercell at one k-point, with the atoms held where r²SCAN left them after a search in PBEsol, and corrected for its size, with the 4f electrons of Gd held in the core, as many as Gd³⁺ has", "program": "VASP 6.6.1, with our DFT code for the band gap and the permittivities, and pydefect 0.10.1 for the correction", "known_error": "This sort of defect wasn't checked systematically, but donors' levels deeper than 0.1 eV were 0.3 eV from measured ones on average, and anion vacancies' 0.5 eV; any level at which the 4f shell of Gd gains or loses an electron is missing, and so is any charge that needs one."}, "notes": ["Charges from +2 to 0 were calculated, in a supercell of 128 atoms whose images lie 12.4 Å apart. There, at one mean-value k-point, away from Γ, VASP relaxed twelve defect structures with PBEsol, and then, with r²SCAN, the best at each charge that the defect held. A relaxation stops, often at its first step in the second functional, once it is predicted to gain under 4 meV more in the first or 8 meV in the second, and that gain is counted. One that runs out of steps may have up to 50 meV left. The size correction (after Kumagai and Oba) uses a static permittivity of 13 to 28 by axis. Of two sites it is on the one that is lowest at a charge of +2, by 0.57 eV in PBEsol. Its other charges were started only there, and on another site its levels may differ.", "Each charge's spin was chosen at a k-point that splits degenerate levels, and in PBEsol unless another came close there, so a higher one may be the true one. Only the nearest neighbours are listed, so longer bonds may be left out.", "The remaining notes are on the crystal's structure and ground state.", "In a wide-gap oxide of Ti, V, Nb, Ta, Mo or W, the gap in r²SCAN is typically 0 to 15% below the measured edge of absorption, by our tests."], "caution": "Some of these results are doubtful; see the notes after them.", "structure": {"cell": {"a": 12.981, "b": 6.525, "c": 10.551}, "sites": [["Rb", "4a", 0.1064, 0.1912, 0], ["Rb", "4a", 0.1165, 0.7828, 0.2487], ["Ti", "4a", 0.1287, 0.4986, 0.5675], ["Ti", "4a", 0.2466, 0.7622, 0.817], ["P", "4a", 0.0004, 0.3351, 0.3123], ["P", "4a", 0.1799, 0.0029, 0.5602], ["O", "4a", 0.0138, 0.4804, 0.4244], ["O", "4a", 0.0139, 0.5388, 0.6894], ["O", "4a", 0.095, 0.8035, 0.8337], ["O", "4a", 0.0978, 0.203, 0.292], ["O", "4a", 0.1133, 0.1922, 0.5887], ["O", "4a", 0.1141, 0.8136, 0.5301], ["O", "4a", 0.2208, 0.4589, 0.4306], ["O", "4a", 0.2227, 0.5511, 0.6837], ["O", "4a", 0.249, 0.4596, 0.1742], ["O", "4a", 0.2488, 0.5438, 0.9449]], "relaxed_in": "r²SCAN", "starting_structure": "a measured one from the Crystallography Open Database"}, "values": {"host_band_gap_eV": 4.79, "stable_charges": [2, 1, 0], "further_charges_may_be_stable": true, "transition_levels": [{"charges": "+2/+1", "above_valence_band_eV": 3.84, "below_conduction_band_eV": 0.95}, {"charges": "+1/0", "above_valence_band_eV": 3.93, "below_conduction_band_eV": 0.86}]}, "ground_state": {"method": "r²SCAN", "program": "our DFT code", "energy_above_hull_meV_per_atom": 0, "magnetic_order": "none"}, "notes_on_the_results": {"notes": ["VASP then ran HSE06 on three of the defect's structures and on the perfect cell, with the atoms held. Those are the states that were stable in r²SCAN or might become so, and the hybrid hasn't tested any other charge. The valence-band top is the perfect cell's highest level, moved by r²SCAN's step from its k-point to the true top, and the gap of 4.8 eV is HSE06's by our DFT code.", "As the Fermi level rises through the gap, the defect's charge goes from +2 to +1, then 0. (+2/+1) lies 3.84 eV above the valence-band top and 0.95 eV below the conduction-band bottom. (+1/0) lies 3.93 eV above the valence-band top and 0.86 eV below the conduction-band bottom. No negative state was found to be stable in the gap.", "Counting from the valence-band top, the study from r²SCAN's energies, in the same gap, has (+2/+1) at 3.85 eV; (+1/0) at 4.56 eV. Not all of that study's levels are settled.", "At a charge of +2, it has 7 O at 2.28 to 2.68 Å and 1 P at 3.33 Å, where Rb had 8 O at 2.77 to 3.20 Å and 1 P at 3.36 Å (of which 1 O is now 3.08 Å away), and lies 0.9 Å off the site. At a charge of +1, with one unpaired electron and 66% of the atoms' spin on one Ti, it has 7 O at 2.23 to 2.69 Å and 1 P at 3.34 Å, where Rb had 8 O at 2.77 to 3.20 Å and 1 P at 3.36 Å (of which 1 O is now 3.12 Å away), and lies 0.9 Å off the site. At a charge of 0, with two unpaired electrons and 73% of the atoms' spin on two Ti, it has 7 O at 2.22 to 2.68 Å and 1 P at 3.36 Å, where Rb had 8 O at 2.77 to 3.20 Å and 1 P at 3.36 Å (of which 1 O is now 3.12 Å away), and lies 0.9 Å off the site.", "At a charge of 0, HSE06 leaves a force of 2.3 eV/Å, net of any in the perfect cell, on an atom, so that state might gain up to some tenths of an eV by relaxing.", "The 4f electrons of Gd are held in the core, so any band edge, level or trapping that they would bring is left out. No run was made at a negative charge, since the search stops where PBEsol shows no level of the defect's own for more electrons, so such a state isn't ruled out.", "The charge +1 is stable by only 0.05 eV, which is within this method's error, so it may not be stable at all. In such a compound of Ti, HSE06's gap may be too wide as well as too narrow, and the levels' depths err with it."]}, "run_times": {"this_property": ["Our DFT code, r²SCAN single point (64 atoms, 12 k-points): 22 s on 4 vCPUs (AMD EPYC).", "Our DFT code, HSE06 single point (64 atoms, 8 k-points): 4.4 min on 32 vCPUs (Intel Xeon).", "Our DFT code, r²SCAN single point with band energies (64 atoms, 45 k-points, bands at 4 k-points): 23 s on 16 vCPUs (AMD EPYC).", "Our DFT code, r²SCAN DFPT Γ-point phonons, permittivity and Born charges with their ground state (64 atoms, 12 k-points, further k-points of its own for the field's response): 13 min on 16 vCPUs (Intel Xeon).", "pydefect, finite-size charge corrections, 10 runs: 2 to 4 s each on 4 vCPUs, summing to 26 s.", "Its runs, timed or not, include those on the perfect crystal, and the semilocal search for the defect's structures."]}}